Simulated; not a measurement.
{"formula": "Ca2BiMnO6", "space_group": "P2_1/m", "property": "band gap", "method": {"name": "HSE06, without phonons or spin–orbit coupling, but for the values that name the coupling", "program": "dft", "known_error": "In our tests on 44 magnetic insulators of 3d metals, HSE06 missed the measured gap, mostly an edge of absorption, by 0.7 eV on average, and was usually too wide."}, "notes": ["Whether the gap is direct is judged in the zone of the magnetic cell, which is twice as large as the crystal's primitive cell and folds its bands.", "HSE06 can hold up moments and open a false gap in a compound that is really a metal, as many with one d electron or a mixed valence are.", "That is with the moments along c, and is only an estimate, since a magnet's band edges may be other states in the two methods.", "The remaining notes are on the crystal's structure and ground state.", "r²SCAN+U can choose the wrong magnetic order, or give one to a crystal that really has none."], "caution": "The crystal's structure or ground state is in some doubt; see the notes after the results.", "values": {"band_gap_eV": 1.6, "gap_type": "indirect", "least_direct_gap_eV": 1.83, "band_gap_with_spin_orbit_eV": 1.61, "sizes_of_the_largest_moments_within_atomic_spheres_μB": {"Mn": 3.37}}, "structure": {"cell": {"a": 5.609, "b": 7.827, "c": 5.704, "beta": 93.8}, "sites": [["Ca", "2e", 0.0136, 0.25, 0.5383], ["Ca", "2e", 0.5236, 0.25, 0.0679], ["Bi", "2a", 0, 0, 0], ["Mn", "2d", 0.5, 0, 0.5], ["O", "2e", 0.1203, 0.25, 0.9464], ["O", "2e", 0.4133, 0.25, 0.4583], ["O", "4f", 0.1843, 0.5566, 0.709], ["O", "4f", 0.3179, 0.5523, 0.2074]], "relaxed_in": "r²SCAN+U (U = 1.7 eV on Mn)", "starting_structure": "a calculated one from the Open Quantum Materials Database"}, "ground_state": {"method": "r²SCAN+U", "program": "dft", "energy_above_hull_meV_per_atom": 87, "band_gap_eV": 0.54, "band_gap_with_spin_orbit_eV": 0.55, "magnetic_order": "antiferromagnetic"}, "notes_on_the_results": {"notes": ["The gap with spin–orbit coupling is HSE06's, plus the 0.01 eV that the coupling adds to the gap in r²SCAN+U on this structure.", "The coupling changes the ground state's gap by at most a third, and on average narrows its direct gaps by under a third of the least one, so the bands are taken not to be inverted by it.", "The remaining notes are on the crystal's structure and ground state.", "Another structure of this formula, one from OQMD in space group Cmc2_1, lies 42 meV per atom below the crystal.", "The ground state's band edges weren't searched for again with spin–orbit coupling, so its gap with that may be too wide."]}, "run_times": {"this_property": ["HSE06 single point with band energies (40 atoms, 16 k-points, bands at 4 k-points, spin-polarised): 71 s on 32 vCPUs (AMD EPYC)."]}}